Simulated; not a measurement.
{"formula": "La2Co3As4", "space_group": "P-4m2", "property": "magnetocrystalline anisotropy and orbital moments", "method": {"name": "r²SCAN with spin–orbit coupling, in the projected form, by second variation, summed by tetrahedra", "program": "dft", "known_error": "On 20 ferromagnetic metals in our tests, given their measured structures and orders, it had the measured easy direction for 16 and the anisotropy constant within a factor of two for 10, but another order can reverse its sign. r²SCAN has no unique form for spins that can tilt. On 60 random magnets with small cells, in the DFT code but with smearing, older PAW data and coarser k-meshes, the spin–orbit part in its multicollinear form, which we trust less, differed from the projected form's by a median of 21%, and had the other sign for 6. In the projected form, second variation came within 10% of self-consistent runs for 56 of the 58 of those that had both."}, "notes": ["These values belong to the calculated collinear order, which may well not be the real one, and another order would have others.", "The anisotropy is for 0 K, and includes the dipolar energy. We haven't tested the orbital moments against measurements.", "The remaining notes are on the crystal's structure and ground state.", "r²SCAN puts the magnetic metals Cr, Fe and Co too low in energy beside many of their compounds, so one that has been made can seem unstable, most of all where that element is among its competing phases.", "r²SCAN can give a metal moments that are too large, or that the real one lacks, and can choose the wrong order."], "caution": "Some of these results are doubtful; see the notes after them.", "structure": {"cell": {"a": 4.118, "c": 9.863}, "sites": [["La", "2g", 0, 0.5, 0.2615], ["Co", "1a", 0, 0, 0], ["Co", "1b", 0.5, 0.5, 0], ["Co", "1c", 0.5, 0.5, 0.5], ["As", "2g", 0, 0.5, 0.6056], ["As", "2g", 0, 0.5, 0.8872]], "relaxed_in": "r²SCAN", "starting_structure": "a calculated one, made by putting other elements into a structure from the Materials Project or the Crystallography Open Database and relaxing it with the learned potential PET-OMat"}, "values": {"anisotropy_constant_MJ_per_m3": -0.018, "anisotropy_energy_meV_per_magnetic_atom": -0.0063, "easy_plane_at_right_angles_to": "c", "direction_is_clear_of_the_k_point_error": false, "spin_magnetisation_T": 0.06, "orbital_moments_μB": {"spins along c": {"La": -0.003, "Co1": 0.048, "Co2": 0.046, "Co3": 0.076}, "spins along a": {"La": -0.002, "Co1": 0.037, "Co2": 0.039, "Co3": 0.053}}}, "ground_state": {"method": "r²SCAN", "program": "dft", "energy_above_hull_meV_per_atom": 93, "magnetic_order": "ferrimagnetic", "kind_of_order_is_decided_in_this_method": false}, "notes_on_the_results": {"notes": ["In the calculated order, spins are parallel out to 4.12 Å, and opposed in all of the Co2–Co3 pairs at 4.93 Å and in all of the Co1–Co3 pairs at 5.73 Å. An element's sites are numbered as they come in the structure. The real crystal's pattern can be another.", "Spin–orbit coupling is added to the collinear state by second variation. In r²SCAN the spin moments within atomic spheres are Co1 1.00, Co2 0.96, Co3 −0.85, As1 −0.03 μB.", "The spins come out lying in the plane at right angles to c. Along c they cost 0.0063 meV per magnetic atom more, so K = −0.0181 MJ/m³, to within about 0.0332 from the k-points and how they are summed. K is too near its error, so which direction is easier isn't settled.", "In meV per magnetic atom, the energy along a less that along c is made of +0.0027 from spin–orbit coupling in second variation with smearing, +0.0003 from removing the smearing and −0.0093 from the dipolar fields between the atoms (without a sample's shape). Half the change in each element's spin–orbit energy is La −0.0206, Co −0.0153, As +0.0371. That splits what two elements cause together equally between them, and would add up to the first part if second order were exact.", "Orbital moments are means over a site's atoms, projected on orthogonalised (Löwdin) atomic orbitals, in second variation, and positive where parallel to the atom's spin.", "The anisotropy field 2|K|/M would be 0.76 T, but no field, magnetic hardness or energy product is given as a value, since K's sign isn't settled.", "The elements' parts nearly cancel, so second variation may be far off a self-consistent result.", "The dipolar part is summed over the spin density of the run without spin–orbit coupling. It leaves out each atom's field on itself, taking an atom to be all the points that lie nearest to it.", "In its projected form, r²SCAN sees the spin density only along the direction that is being tested, so a tilt of the spins away from that direction has no exchange field.", "By the DFT code's own check, second variation's spin–orbit part may be off even in sign, through terms of higher order in the coupling or too coarse a k-mesh.", "The finest k-mesh has 2,592 points. The directions' energies are summed on it by tetrahedra, which have no smearing but converge more slowly with the k-mesh. The density, the spin and orbital moments and the elements' shares have a Gaussian smearing of 0.1 eV. The PAW data and the cutoff, of 561 eV, are the defaults of the DFT code.", "The remaining notes are on the crystal's structure and ground state.", "The magnetic order is undecided, since the lowest states are too close to rank with confidence."]}, "run_times": {"this_property": ["r²SCAN single point (9 atoms, 324 k-points, spin-polarised): 37 s on 4 vCPUs (Intel Xeon).", "NumPy and SciPy, dipolar sum over the spin density: 4 s on 4 vCPUs (Intel Xeon).", "r²SCAN single point with force-theorem magnetic anisotropy, continued from the converged state (9 atoms, 324 k-points, 2,592-point k-mesh for the non-self-consistent bands, spin-polarised): 5.3 min on 4 vCPUs (Intel Xeon).", "Together these used 24 vCPU-minutes."]}}